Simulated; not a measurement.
{"formula": "MnFeSi4", "space_group": "P4/mmm", "property": "relaxed structure and formation energy", "method": {"name": "r²SCAN", "program": "dft", "known_error": "On magnetic metals in our tests, it missed measured formation enthalpies by 0.08 eV per atom and volumes by 2% on average. Its competing phases and elements may have used one too. Put on one zero, their energies agreed within 0.13 meV per atom in nine of ten, but about one magnetic run in fifty ended in another state."}, "notes": ["A learned potential took the relaxation's first steps, and DFT finished it. No distortion of lower symmetry was looked for, except any that an order of spins or orbitals brings, so the crystal may be unstable against one.", "The hull is built from a list of measured and predicted phases of these elements, in the same method. Most of those were relaxed by a learned potential and then loosely by DFT, which in a few left the potential's cell as it was.", "In our tests the cohesive energies of 22 transition metals missed by 0.4 eV per atom on average, and a compound carries its elements' errors in proportion.", "The states at the Fermi level are averaged over about 0.1 eV.", "A label such as Si1 counts that element's sites, in the structure's order.", "The formation energy is relative to antiferromagnetic δ-Mn (lower in r²SCAN than its usual form), ferromagnetic bcc Fe and diamond Si.", "Our list of phases has no other structure of this formula, so none was compared.", "The relaxed crystal is itself among the listed phases, one from the Materials Project.", "r²SCAN puts the magnetic metals Cr, Fe and Co too low in energy beside many of their compounds, so one that has been made can seem unstable, most of all where that element is among its competing phases. In our tests, the formation energies of CoSb, Co₂P, Zr₂Co, HfCo₂, FeGe, FeSi and Cr₃Si lay about 0.1 to 0.2 eV per atom above measured ones, but those of Pt's alloys with Cr or Fe (CrPt₃, FePt, FePt₃ and Fe₃Pt) lay about as far below.", "r²SCAN can give a metal moments that are too large, or that the real one lacks, and can choose the wrong order."], "caution": "Some of these results are doubtful; see the notes after them.", "values": {"formation_energy_eV_per_atom": -0.199, "energy_above_hull_meV_per_atom": 61, "cohesive_energy_eV_per_atom": 4.63, "band_gap_eV": 0.0, "states_at_fermi_level_per_eV_per_atom": 0.34, "unenhanced_sommerfeld_coefficient_mJ_per_K2_per_mol_of_atoms": 0.81, "density_g_per_cm3": 4.93, "volume_Å3_per_atom": 12.52, "magnetic_order": "ferromagnetic", "kind_of_order_is_decided_in_this_method": false, "net_moment_μB_per_formula_unit": 0.9, "dimensions_of_bonding": 3, "is_polar": false, "nearest_neighbours_Å": {"Si–Si": 2.35, "Fe–Si": 2.36, "Mn–Si": 2.37}, "neighbours": {"Mn": "8 Si at 2.37 Å and 4 Mn at 2.71 Å [distorted cuboctahedron]", "Fe": "8 Si at 2.36 Å and 4 Fe at 2.71 Å [distorted cuboctahedron]", "Si1": "6 Si (1 at 2.35, 4 at 2.71 and 1 at 2.77 Å) and 4 Mn at 2.37 Å", "Si2": "6 Si (1 at 2.35, 4 at 2.71 and 1 at 2.74 Å) and 4 Fe at 2.36 Å"}, "lowest_mixture_of_other_formulas": [{"formula": "FeSi2", "space_group": "Cmce", "share_of_atoms": 0.5, "formation_energy_eV_per_atom": -0.284, "structure_is_from": "the Materials Project"}, {"formula": "Mn4Si7", "space_group": "C2/m", "share_of_atoms": 0.458, "formation_energy_eV_per_atom": -0.258, "structure_is_from": "our own calculations"}, {"formula": "Si", "share_of_atoms": 0.042}], "energy_above_that_mixture_meV_per_atom": 61}, "structure": {"cell": {"a": 2.713, "c": 10.212}, "sites": [["Mn", "1a", 0, 0, 0], ["Fe", "1b", 0, 0, 0.5], ["Si", "2h", 0.5, 0.5, 0.1358], ["Si", "2h", 0.5, 0.5, 0.3656]], "relaxed_in": "r²SCAN", "before_relaxation": {"source": "a calculated one from the Materials Project", "space_group": "P4/mmm", "cell": {"a": 2.729, "c": 10.285}, "sites": [["Mn", "1a", 0, 0, 0], ["Fe", "1b", 0, 0, 0.5], ["Si", "2h", 0.5, 0.5, 0.1355], ["Si", "2h", 0.5, 0.5, 0.3643]]}}, "notes_on_the_results": {"notes": ["The magnetic order is undecided, since the lowest states are too close to rank with confidence."]}, "run_times": {"relaxation_and_ground_state": ["The learned potential PET-OMat, first guess at the structure, which DFT may not use (6 atoms): 9 s on 4 vCPUs (AMD EPYC).", "r²SCAN single point, 16 runs: from 5 s (6 atoms, 600 k-points, light settings) to 25 s (6 atoms, 2,048 k-points, spin-polarised) on 4 vCPUs (AMD EPYC), summing to 3.4 min.", "r²SCAN single point, 8 runs (spin-polarised): from 8 s (12 atoms, 256 k-points, light settings) to 48 s (24 atoms, 512 k-points) on 16 vCPUs (AMD EPYC), summing to 2.8 min.", "r²SCAN relaxation, 9 runs: from 8 s (6 atoms, 2,048 k-points, 5 steps) to 19 s (24 atoms, 126 k-points, spin-polarised, 5 steps) on 16 vCPUs (AMD EPYC), summing to 1.7 min.", "r²SCAN relaxation (6 atoms, 484 k-points, 6 steps): 10 s on 4 vCPUs (AMD EPYC).", "r²SCAN single point, 2 runs (12 atoms, 300 k-points, spin-polarised, light settings): 34 to 95 s each on 4 vCPUs (AMD EPYC).", "r²SCAN relaxation (12 atoms, 264 k-points, spin-polarised, 5 steps): 53 s on 16 vCPUs (AMD EPYC).", "r²SCAN single point with band energies (6 atoms, 1,176 k-points, bands at 275 k-points, spin-polarised): 9 s on 16 vCPUs (AMD EPYC).", "Together these used 1.9 vCPU-hours."]}}